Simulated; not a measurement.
{"material": "amorphous Co₇₄Si₁₆Ta₁₀", "nominal_atomic_percent": {"Co": 74.0, "Si": 16.0, "Ta": 10.0}, "how_its_cells_were_made": "The learned potential PET-OMat-S 1.0 cooled 4 melts of about 100 atoms (starting temperature 2000 to 2100 K) at 22 to 23 K/ps, with its pressure corrected to DFT's, to 45% of their starting temperature, and then to 300 K in a few ps. VASP, in r²SCAN at one k-point, with collinear spin from a ferromagnetic start, then relaxed each glass's atoms and volume at 0 K. So fast a quench leaves more disorder than a real glass has, and the composition may really crystallise or unmix.", "cell": "Number 2 of 4. One cell's values scatter about the glass's.", "atoms_in_the_cell": {"Co": 74, "Si": 16, "Ta": 10}, "structure": {"method": "A learned potential's quench, relaxed in r²SCAN by VASP.", "cubic_cell_side_angstrom": 10.503, "positions_angstrom": {"Co": [[5.43, 1.5, 1.27], [0.48, 4.98, 3.34], [8.65, 9.04, 6.88], [2.84, 5.75, 3.88], [1.34, 8.7, 1.91], [2.27, 9.04, 6.03], [9.76, 5.22, 7.24], [3.58, 2.76, 6.66], [0.84, 0.53, 2.03], [7.48, 10.46, 0.57], [5.07, 9.78, 4.8], [10.32, 3.27, 4.97], [6.32, 0.94, 9.42], [7.9, 8.6, 2.25], [6.64, 3.05, 10.38], [8.66, 7.76, 4.77], [4.46, 4.8, 5.49], [10.39, 9.64, 5.36], [6.3, 8.5, 6.4], [9.78, 9.31, 0.79], [1.11, 6.0, 8.5], [2.71, 0.22, 7.88], [7.77, 5.42, 0.68], [0.08, 7.54, 6.63], [5.5, 2.16, 5.4], [9.77, 1.2, 0.44], [2.99, 7.84, 0.42], [9.72, 6.96, 2.06], [5.81, 9.73, 2.24], [5.1, 6.37, 7.21], [9.0, 5.56, 4.75], [3.27, 10.13, 1.53], [2.16, 3.97, 2.1], [8.13, 1.97, 4.97], [0.1, 3.84, 9.18], [7.97, 4.27, 8.68], [0.18, 4.89, 0.98], [4.42, 7.41, 5.19], [7.44, 6.29, 2.88], [1.76, 6.39, 1.91], [2.23, 5.03, 10.3], [1.96, 1.97, 3.82], [9.01, 10.19, 9.18], [4.18, 0.86, 3.33], [5.87, 7.67, 8.93], [4.94, 2.65, 8.6], [6.63, 6.09, 5.35], [9.5, 2.86, 7.15], [5.94, 4.45, 1.72], [3.49, 4.62, 8.18], [1.3, 3.82, 7.18], [2.09, 9.99, 3.91], [7.04, 2.19, 7.41], [0.31, 1.47, 8.67], [9.45, 5.84, 9.68], [5.19, 5.9, 3.43], [8.58, 0.62, 2.49], [10.41, 2.76, 2.37], [1.97, 8.29, 8.43], [0.73, 5.48, 5.53], [7.53, 2.68, 2.15], [1.24, 2.55, 0.29], [3.74, 1.19, 10.04], [6.82, 4.02, 4.03], [5.86, 4.24, 7.21], [9.93, 8.02, 8.81], [5.68, 7.18, 1.12], [4.03, 3.51, 0.31], [3.64, 6.83, 9.08], [8.97, 3.42, 0.39], [9.94, 9.28, 3.16], [7.81, 9.87, 4.4], [0.43, 9.81, 7.63], [5.03, 0.37, 7.47]], "Si": [[3.9, 5.66, 1.43], [6.32, 8.02, 3.92], [9.16, 0.72, 6.77], [6.96, 9.53, 8.39], [0.71, 7.33, 0.04], [10.22, 1.08, 4.07], [8.52, 2.01, 9.15], [4.16, 8.66, 7.43], [3.52, 0.78, 5.48], [2.9, 1.81, 1.65], [6.43, 1.17, 3.54], [6.83, 0.31, 6.11], [2.42, 2.52, 8.75], [2.21, 3.86, 5.01], [7.87, 4.08, 6.14], [8.87, 4.52, 2.64]], "Ta": [[4.87, 9.45, 10.28], [4.32, 3.36, 3.36], [2.64, 6.46, 6.55], [3.77, 8.13, 2.88], [5.66, 5.26, 9.63], [0.97, 7.54, 4.17], [7.85, 7.83, 10.37], [1.18, 1.43, 6.23], [1.58, 10.2, 10.16], [7.78, 6.66, 7.57]]}}, "density": {"method": "The volume that VASP's r²SCAN gave after the learned potential's quench.", "known_error": "Against 31 measured amorphous metals it was 3% high on average, and its root-mean-square error in a change was 9%.", "g_per_cm3": 9.49}}